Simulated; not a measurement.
{"formula": "Ga4SnTe7", "space_group": "Pc", "property": "Mössbauer parameters", "of": {"nucleus": "119Sn"}, "method": {"name": "r²SCAN+rVV10", "program": "dft", "known_error": "In our tests its isomer shifts missed 27 measured ones by 0.12 mm/s on average, and its splittings were typically a quarter off, and too large for tin(II)."}, "notes": ["The parameters are for atoms at rest. Velocities are for the γ ray of 23.87 keV. The splitting has the sign of eQVzz, for the excited level's tabulated quadrupole moment Q of −132 mb (Stone, IAEA, INDC(NDS)-0833, 2021).", "The isomer shift is against CaSnO₃ or SnO₂, from the density at the nucleus by a straight line that is fitted to the measured shifts of 27 sites. How well it ranks similar crystals hasn't been tested.", "Spin–orbit coupling is left out, which can move the gradients at and beside Sn and Te. In our tests it moved some heavy elements' by next to nothing, and Bi's in Bi₂Se₃ by over half.", "The remaining notes are on the crystal's structure and ground state.", "The gap in r²SCAN+rVV10 is typically 20 to 30% too narrow, by our tests.", "With spin–orbit coupling a gap in r²SCAN+rVV10 is usually too narrow, so it needn't be nearer the real one than the gap without."], "caution": "The crystal's structure or ground state is in some doubt; see the notes after the results.", "structure": {"cell": {"a": 8.204, "b": 7.231, "c": 14.153, "beta": 107.3}, "sites": [["Ga", "2a", 0, 0.0647, 0], ["Ga", "2a", 0.2492, 0.422, 0.5067], ["Ga", "2a", 0.3742, 0.2462, 0.2438], ["Ga", "2a", 0.5014, 0.0746, 0.0039], ["Sn", "2a", 0.8479, 0.3557, 0.1941], ["Te", "2a", 0.0914, 0.0521, 0.1946], ["Te", "2a", 0.2083, 0.2473, 0.921], ["Te", "2a", 0.378, 0.4116, 0.696], ["Te", "2a", 0.4908, 0.2687, 0.4407], ["Te", "2a", 0.6126, 0.0474, 0.1987], ["Te", "2a", 0.7274, 0.2736, 0.9544], ["Te", "2a", 0.9504, 0.2727, 0.4311]], "relaxed_in": "r²SCAN+rVV10", "starting_structure": "a guess, made by putting other elements into another crystal's structure, and relaxing or resizing it with learned potentials"}, "values": {"sites": {"Sn": {"isomer_shift_mm_per_s": 3.36, "quadrupole_splitting_mm_per_s": 0.93, "Vzz_1e21_V_per_m2": -10.6, "asymmetry": 0.59, "Vzz_axis": "at 40° to its shortest bond (to Te)"}}}, "ground_state": {"method": "r²SCAN+rVV10", "program": "dft", "energy_above_hull_meV_per_atom": 14, "magnetic_order": "none"}, "notes_on_the_results": {"notes": ["By Löwdin's projections, Sn's valence shell holds 1.89 s and 1.87 p electrons, of which the p orbital along the axis of Vzz holds 0.72 electrons, and the two across it 0.58 each on average. These counts move charge from anions to cations, so they compare only between sites with like neighbours, and to about 0.03 electron. In our tests an imbalance of under 0.2 electron followed the gradient poorly. In a few test crystals an s electron was worth about +3.6 mm/s of shift, and a p electron −0.4.", "The remaining notes are on the crystal's structure and ground state.", "The ground state's band edges weren't searched for again with spin–orbit coupling, so its gap with that may be too wide."]}, "run_times": {"this_property": ["r²SCAN+rVV10 single point with electric field gradients (24 atoms, 48 k-points): 41 s on 16 vCPUs (AMD EPYC).", "r²SCAN+rVV10 single point (24 atoms, 48 k-points): 68 s on 16 vCPUs (AMD EPYC).", "Together these used 29 vCPU-minutes."]}}